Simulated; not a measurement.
{"material": "amorphous Al₄₈Hf₂₆Ba₁₆Si₁₀ oxide", "family": "amorphous high-κ oxides", "design": {"base": "Al", "second": "Hf", "second_percent": 26, "third": "Si", "third_percent": 10, "fourth": "Ba", "fourth_percent": 16, "nitrogen": 0}, "nominal_atomic_percent": {"Al": 18.46, "Ba": 6.15, "Hf": 10.0, "O": 61.54, "Si": 3.85}, "method": "One cell of this glass, which learned potentials quenched from the melt and DFT then relaxed. One cell's values scatter about the glass's. Springs kept the hot anions from pairing. So fast a quench leaves more disorder than a real glass has, and the composition may really crystallise or unmix. VASP then calculated the cells in r²SCAN+rVV10 at one k-point, without spin. A cell counts as relaxed if no force is over 0.15 eV/Å. A learned potential proposes how the ions follow a strain or a field, and directions in which it slides are pinned. That can leave one cell's modulus a fifth too high. The moduli are Voigt's averages, an upper bound. Neighbours are counted within 1.32 times the cation's usual distance to its three nearest anions, and their means are over the cations. The mean bond length averages each kind of bond's median. The formation energy is from the elements' crystals and molecules, whose runs had their own cutoff and k-meshes, with no correction. The electrons' responses are plain r²SCAN's. The spectrum is of independent electrons on a finer mesh, with the empty bands raised by HSE06's shift. Tauc's line is fitted where α is 30,000 to 200,000 per cm, and no gap is given where it ends well below the cells' lowest transitions. The index is at 633 nm, from ε∞ in a finite field, with that spectrum's dispersion.", "check_against_measurements": {"summary": "Against measurements on dense films and bulk glasses of oxides and oxynitrides, this method's mean error, and its root-mean-square error in a change, were: density 1% low and 5% (45 cases); Young's modulus 18% low and 21% (29 cases); index 1% high and 3% (34 cases); dielectric constant κ 3% low and 37% (76 cases); Tauc gap 13% low and 23% (31 cases, and 1 with no value). Over amorphous materials of all sorts, they were 1% high and 2% for 50 bond lengths, and 1% high and 13% for 53 coordination numbers. No formation energy or thermal conductivity was compared.", "properties": {"density": {"bar": "met", "least_change_taken_as_resolved": "12%"}, "Young's modulus": {"bar": "missed, with an error in a change of 21% (23% among films), against a bar of 11% and 64% for predicting no change", "least_change_taken_as_resolved": "26%"}, "refractive index": {"bar": "missed, with an error in a change of 4.1% among films, against a bar of 3.5% and 19% for predicting no change", "least_change_taken_as_resolved": "7%"}, "dielectric constant κ": {"bar": "missed, with an error in a change of 37% (45% among films), against a bar of 15% and 90% for predicting no change", "least_change_taken_as_resolved": "57%"}, "Tauc gap": {"bar": "missed, with an error in a change of 23%, against a bar of 9% and 39% for predicting no change", "least_change_taken_as_resolved": "26%"}, "mean bond length": {"bar": "missed, with an error in a change of 2.7% among films, against a bar of 2% and 22% for predicting no change", "least_change_taken_as_resolved": "4%"}, "mean coordination number": {"bar": "missed, with an error in a change of 13% (15% among films), against a bar of 10% and 69% for predicting no change", "least_change_taken_as_resolved": "17%"}}}, "atoms_in_the_cell": {"Al": 18, "Ba": 6, "Hf": 10, "O": 61, "Si": 4}, "density_g_per_cm3": 5.265, "youngs_modulus_gpa": 105.142, "mean_coordination": 5.421, "mean_bond_length_angstrom": 2.127, "formation_energy_ev_per_atom": -3.364, "bulk_modulus_gpa": 88.099, "shear_modulus_gpa": 40.405, "failures": [], "structure_from_the_learned_potential": {"cubic_cell_side_angstrom": 10.98, "positions_angstrom": {"Al": [[1.121, 5.637, 2.216], [4.506, 0.976, 1.762], [6.685, 2.979, 0.935], [4.557, 9.595, 4.224], [3.482, 7.55, 1.632], [10.323, 5.613, 10.977], [9.459, 3.176, 0.158], [8.561, 7.273, 1.65], [9.115, 1.136, 4.657], [1.333, 7.645, 10.462], [0.22, 1.151, 9.845], [9.463, 8.686, 10.487], [7.915, 5.962, 9.529], [3.19, 6.923, 4.249], [6.152, 7.754, 7.303], [8.072, 5.678, 6.316], [0.614, 9.271, 8.413], [5.706, 0.865, 10.149]], "Ba": [[9.374, 2.814, 7.775], [7.39, 10.4, 2.278], [0.869, 10.46, 2.335], [5.253, 4.173, 8.422], [4.492, 8.965, 9.819], [9.122, 8.87, 5.517]], "Hf": [[9.219, 4.728, 3.527], [2.005, 2.987, 0.316], [1.29, 4.37, 5.645], [6.023, 0.498, 6.833], [6.361, 7.113, 3.795], [6.788, 3.077, 4.931], [0.938, 0.669, 6.417], [2.55, 7.961, 6.797], [3.689, 1.522, 4.985], [3.925, 4.02, 2.945]], "O": [[0.372, 0.055, 8.513], [4.154, 0.083, 3.24], [0.166, 8.958, 10.188], [9.978, 0.413, 6.005], [1.161, 1.177, 0.355], [9.611, 1.698, 10.248], [0.442, 2.661, 6.105], [8.876, 7.005, 10.636], [4.478, 0.158, 0.235], [6.642, 5.18, 10.535], [1.484, 9.659, 6.773], [6.756, 9.423, 7.576], [5.105, 2.654, 3.842], [7.321, 4.125, 6.627], [6.576, 6.781, 8.661], [1.9, 0.644, 4.678], [6.911, 10.449, 10.183], [5.086, 0.534, 8.541], [3.284, 8.541, 4.93], [6.228, 9.018, 4.486], [7.361, 1.076, 5.155], [2.791, 3.436, 4.529], [4.625, 8.237, 2.787], [6.321, 2.497, 10.253], [0.914, 2.617, 9.032], [5.533, 4.304, 1.574], [6.772, 6.759, 1.655], [8.908, 6.125, 7.907], [4.529, 5.813, 3.884], [9.113, 4.557, 10.015], [3.222, 3.032, 9.651], [0.675, 6.574, 0.781], [2.559, 8.469, 0.512], [2.243, 6.927, 2.796], [6.891, 6.935, 5.911], [6.169, 1.523, 1.737], [5.315, 2.331, 6.311], [8.907, 2.9, 4.409], [9.349, 5.819, 5.16], [8.334, 3.274, 1.474], [0.207, 6.285, 9.463], [7.806, 0.662, 7.946], [0.121, 5.139, 7.092], [10.884, 7.848, 7.411], [7.17, 4.9, 3.946], [9.517, 5.776, 1.786], [2.422, 4.57, 1.638], [2.674, 1.587, 7.203], [4.436, 6.515, 0.547], [9.556, 0.071, 3.373], [0.105, 3.922, 0.534], [8.242, 7.664, 3.373], [2.612, 4.149, 7.34], [8.958, 9.36, 8.973], [2.103, 8.168, 8.841], [4.556, 10.765, 5.686], [3.35, 2.313, 1.734], [4.419, 7.832, 7.329], [9.133, 8.919, 1.182], [0.396, 4.851, 3.652], [2.224, 6.333, 5.62]], "Si": [[7.664, 10.26, 8.754], [5.826, 5.735, 0.801], [10.571, 6.345, 7.956], [2.344, 2.837, 8.235]]}}, "structure_relaxed_by_dft": {"cubic_cell_side_angstrom": 10.967, "positions_angstrom": {"Al": [[1.12, 5.629, 2.212], [4.51, 0.98, 1.776], [6.68, 2.989, 0.95], [4.55, 9.586, 4.239], [3.476, 7.555, 1.63], [10.311, 5.613, 10.965], [9.447, 3.175, 0.16], [8.541, 7.27, 1.636], [9.107, 1.129, 4.656], [1.338, 7.65, 10.458], [0.227, 1.139, 9.843], [9.447, 8.686, 10.468], [7.905, 5.961, 9.512], [3.198, 6.921, 4.244], [6.134, 7.744, 7.283], [8.068, 5.662, 6.303], [0.608, 9.256, 8.395], [5.71, 0.873, 10.144]], "Ba": [[9.374, 2.802, 7.763], [7.381, 10.376, 2.293], [0.888, 10.46, 2.33], [5.245, 4.179, 8.392], [4.468, 8.986, 9.777], [9.099, 8.854, 5.498]], "Hf": [[9.199, 4.718, 3.498], [2.011, 2.982, 0.316], [1.283, 4.364, 5.63], [6.014, 0.509, 6.826], [6.35, 7.102, 3.797], [6.782, 3.072, 4.916], [0.938, 0.662, 6.408], [2.528, 7.938, 6.781], [3.681, 1.527, 4.986], [3.916, 4.017, 2.94]], "O": [[0.385, 0.053, 8.503], [4.153, 0.077, 3.245], [0.165, 8.953, 10.171], [9.96, 0.414, 6.011], [1.174, 1.168, 0.361], [9.605, 1.688, 10.252], [0.439, 2.653, 6.105], [8.86, 7.002, 10.623], [4.492, 0.163, 0.25], [6.632, 5.179, 10.51], [1.47, 9.639, 6.751], [6.73, 9.415, 7.568], [5.094, 2.646, 3.832], [7.32, 4.109, 6.616], [6.568, 6.786, 8.648], [1.893, 0.641, 4.664], [6.91, 10.435, 10.173], [5.079, 0.553, 8.539], [3.266, 8.538, 4.93], [6.224, 9.01, 4.509], [7.355, 1.069, 5.159], [2.781, 3.43, 4.521], [4.617, 8.216, 2.807], [6.328, 2.503, 10.255], [0.917, 2.605, 9.028], [5.526, 4.307, 1.573], [6.758, 6.756, 1.647], [8.893, 6.11, 7.894], [4.531, 5.799, 3.886], [9.1, 4.552, 10.005], [3.231, 3.033, 9.641], [0.683, 6.572, 0.78], [2.552, 8.488, 0.522], [2.25, 6.909, 2.793], [6.88, 6.915, 5.902], [6.173, 1.536, 1.76], [5.307, 2.337, 6.295], [8.897, 2.887, 4.38], [9.341, 5.802, 5.147], [8.331, 3.301, 1.491], [0.204, 6.277, 9.454], [7.796, 0.667, 7.937], [0.116, 5.112, 7.087], [10.873, 7.826, 7.388], [7.157, 4.892, 3.939], [9.512, 5.781, 1.773], [2.42, 4.562, 1.635], [2.674, 1.576, 7.194], [4.419, 6.515, 0.541], [9.546, 0.04, 3.389], [0.107, 3.917, 0.533], [8.229, 7.653, 3.361], [2.611, 4.139, 7.326], [8.952, 9.338, 8.937], [2.097, 8.149, 8.829], [4.544, 10.751, 5.693], [3.352, 2.31, 1.737], [4.404, 7.813, 7.309], [9.117, 8.916, 1.18], [0.388, 4.833, 3.641], [2.22, 6.311, 5.597]], "Si": [[7.656, 10.243, 8.737], [5.813, 5.735, 0.787], [10.555, 6.326, 7.946], [2.346, 2.829, 8.227]]}}, "run_times": ["melt and quench on the learned potential PET-MAD-S 1.6 (with VASP's single points, to correct its pressure), 6 runs (99 to 103 atoms): 5,740 to 7,279 s each on 4 vCPUs (AMD EPYC).", "r²SCAN+rVV10 relaxation in VASP, 6 runs (99 to 103 atoms): 324 to 1,010 s each on 16 vCPUs (AMD EPYC, Intel Xeon).", "r²SCAN response to a field in VASP, 4 runs (99 to 103 atoms): 653 to 1,092 s each on 16 vCPUs (AMD EPYC, Intel Xeon).", "r²SCAN+rVV10 force constants in VASP, 4 runs (99 to 103 atoms): 361 to 1,007 s each on 16 vCPUs (AMD EPYC, Intel Xeon).", "r²SCAN+rVV10 elastic constants in VASP, 5 runs (99 to 103 atoms): 881 to 1,085 s each on 16 vCPUs (AMD EPYC, Intel Xeon).", "HSE06 levels in VASP, 4 runs (99 to 103 atoms): 228 to 285 s each on 16 vCPUs (AMD EPYC, Intel Xeon).", "r²SCAN optical spectrum in VASP, 4 runs (99 to 103 atoms): 402 to 771 s each on 16 vCPUs (AMD EPYC, Intel Xeon).", "r²SCAN+rVV10 elastic constants in VASP, with no result: 1,100 s on 16 vCPUs (AMD EPYC)."]}